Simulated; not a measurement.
{"film": "amorphous In–Ga–Zn oxide (In:Ga:Zn = 4:2:3)", "defect": "one added H", "method": "Plane-wave PAW DFT in VASP 6.6.1, with the potentials In_d, Ga_d_GW, Zn, O and H, at 450 eV, in a periodic amorphous cell of about 72 metal atoms, made self-consistent at the one k-point (¼, ¼, ¼). Each run begins with a rough one in PBEsol, which in a charged cell gives a BRMIX warning, as it starts from neutral atoms. Every run is a single point at a structure that r²SCAN relaxed in our DFT code, in a cell that a learned potential had quenched. A defect's structure is a minimum from a search about one site. It needn't be the lowest there, nor its charge the stable one. The cell has one defect for about 100 O, and a uniform background cancels any charge. Its O are matched to the perfect film's by the least movement, which also names any vacant site, and a distance from the defect is from the nearest of that site and its H. r²SCAN and LAK are meta-GGAs, and HSE06 is a screened hybrid. A quadrupole coupling, as NMR sees it, is C_Q = eQV_zz/h, where V_zz is the largest principal value in size of the electric field gradient at the nucleus, with the atoms at rest and no spin. η is that tensor's asymmetry, from 0 to 1, and near 1 the sign of C_Q means little. Q is 2.85783 for ²H, −25.58 for ¹⁷O, 772 for ¹¹⁵In, 107 for ⁷¹Ga and 122 for ⁶⁷Zn, in mb (Pyykkö, Mol. Phys. 116, 1328, 2018), the last good to 8%. The cores are frozen, so their polarisation is left out. The atoms described are any H, any hydroxyl's O, the nearest metal to any H on metal and, where electrons are trapped, the nearby metal or pair of metals whose spheres gain most s electrons in r²SCAN. Beside an H, those must also match the metals that hold the electrons in our DFT code. If that leaves no O or no metal, the most changed one is added, which is that within 4 Å whose 1s level the defect moves most, up or down. In, Ga and Zn count as bonded to O within 2.65, 2.35 and 2.5 Å, and to H within 2.45, 2.2 and 2.25, and H to O within 1.3.", "film's_making": "The film is modelled by 6 cubic, periodic and stoichiometric cells of 168 atoms, with no surface and no hydrogen of their own. A learned potential cooled each from a melt, at 10 K/ps from 1,900 to 700 K, at no pressure. 2 more of this film's cells were dropped for beginning to crystallise. r²SCAN relaxed the cells to zero pressure, though a cube keeps a shear stress of about 1 GPa, and aged them: it put a vacancy (neutral, and +2) or a proton at each O, or a hydride beside each metal atom, relaxed, undid that and relaxed again, and kept any form that was over 0.04 eV lower with no O–O or metal–metal bond. A wider search can still find lower ones. A sputtered or ALD film isn't made so, and its structure may differ.", "known_errors": "Against PySCF's r²SCAN with all electrons in 11 small molecules, the gradients at In, Ga and Zn were on average 10 to 12% too small with the usual potentials, and 2 to 4% with semicore ones, which free the next s and p shells. With either they were about 4% too small at O, and 3% too large at H. In four cells of amorphous InGaZnO₄, semicore potentials raised In's by 10%, Ga's by 9% and Zn's by 4%. No value here is corrected for that. In five defects' cells with the usual potentials, a cutoff of 600 eV or four k-points moved an element's in r²SCAN by under 1% on average. No larger cell was tried, and no second code has repeated a film.", "lab_check": "Against seven measured couplings of Zn, Ga and O in crystalline oxides and hydroxides, r²SCAN's median miss was 20%, which misses our bar of 15%, LAK's 20% and HSE06's 18%. r²SCAN's were 20 to 26% too small at three Ga, 43% at the one Zn, and up to 17% too large at three O. With semicore potentials, which we tried afterwards, its median miss was 18%. We found none at In or H, or in a film.", "series": "Quadrupole couplings: added H atoms in amorphous In–Ga–Zn oxide (In:Ga:Zn = 4:2:3)", "cell": {"name": "cell 1, site 120", "atoms_with_no_defect": "In32 Ga16 Zn24 O96", "side_Å": 12.83, "film's_density_g/cm³": 6.04}, "charge": "−1", "hydrogen_is": "a hydroxyl", "atoms_within_4_Å_of_the_defect_or_described_below,_by_their_numbers_in_this_cell,_xyz_in_Å": "H 168: 0.00 0.00 0.00; O 164: -0.93 0.30 0.12; O 120: 1.45 0.20 -1.15; O 108: 1.18 0.05 1.89; Ga 45: -1.13 1.29 -1.55; Zn 65: -0.32 1.64 1.81; Zn 49: -1.88 -1.25 1.01; Zn 57: 2.19 1.12 0.43; Ga 44: 1.55 -1.56 -1.45; O 79: 1.00 2.64 0.72; O 136: 1.62 -2.42 0.26; O 76: -0.56 -2.38 1.90; O 124: 0.00 -2.35 -2.08; Ga 39: 1.18 -1.83 2.27; O 116: -1.53 0.00 -2.77; O 82: 0.10 2.44 -2.19; O 158: -2.19 -2.57 -0.42; In 15: -0.22 -3.49 -0.18; Zn 66: -2.46 -1.50 -2.01; O 165: -2.55 2.27 -1.05; In 26: 1.90 1.49 -2.81; O 85: -2.07 2.55 1.74; In 30: 4.41 -0.02 1.65", "about_this_form": ["In r²SCAN this form's highest filled level lies over the conduction edge or within 0.3 eV of it, so in a larger cell the band may take its electrons.", "Its H is bonded as at charge +1, and metals nearby trap the two further electrons. Except in Ga-rich films with no In, such forms nearly always lie over their site's form at +1 in HSE06, even with the Fermi level at the conduction edge."], "nuclei": [{"nucleus": "²H of atom 168", "is": "a hydroxyl's H", "neighbours_(and_how_many_O_each_metal_has)": "nearest O at 0.979 and 1.86 Å; its O has Ga at 1.95 Å (4 O), Zn at 2.02 Å (4 O), Zn at 2.25 Å (5 O)", "C_Q_MHz": {"r²SCAN": 0.251, "LAK": 0.25, "HSE06": 0.253}, "η": {"r²SCAN": 0.03, "LAK": 0.03, "HSE06": 0.03}}, {"nucleus": "¹⁷O of atom 164", "is": "a hydroxyl's O", "neighbours_(and_how_many_O_each_metal_has)": "Ga at 1.95 Å (4 O), Zn at 2.02 Å (4 O), Zn at 2.25 Å (5 O); H at 0.979 Å", "from_the_defect_Å": 0.98, "in_the_perfect_film": "Ga at 1.90 Å (4 O), Zn at 1.96 Å (4 O), Zn at 2.08 Å (4 O), Zn at 2.14 Å (4 O)", "moved_from_there_Å": 0.35, "in_the_perfect_film_in_r²SCAN": {"C_Q_MHz": 3.61, "η": 0.74}, "C_Q_MHz": {"r²SCAN": 4.68, "LAK": 4.74, "HSE06": 4.75}, "η": {"r²SCAN": 0.84, "LAK": 0.97, "HSE06": 0.81}}, {"nucleus": "¹¹⁵In of atom 30", "is": "a metal with a share of the trapped electrons", "neighbours": "O at 2.12, 2.15, 2.19, 2.36 and 2.42 Å; nearest metal Zn at 2.78 Å", "from_the_defect_Å": 4.71, "in_the_perfect_film": "O at 2.10, 2.13, 2.20, 2.22, 2.23 and 2.31 Å; nearest metal Ga at 3.06 Å", "moved_from_there_Å": 0.18, "s_electrons_gained_in_r²SCAN": 0.11, "in_the_perfect_film_in_r²SCAN": {"C_Q_MHz": 139, "η": 0.37}, "C_Q_MHz": {"r²SCAN": -97, "LAK": -111, "HSE06": -114}, "η": {"r²SCAN": 0.95, "LAK": 0.85, "HSE06": 0.88}}], "other_atoms_within_4_Å": {"columns": "the atom (and its neighbours), its distance from the defect in Å, C_Q in MHz in the perfect film in r²SCAN, the same here in r²SCAN, LAK and HSE06, and η here in r²SCAN", "rows": ["O 120 (InGaZn) 1.86 -3.40 -3.24 -3.15 -3.42 0.85", "O 108 (Ga2Zn2, was InGa2Zn) 2.23 -2.29 -2.23 -2.14 -2.41 0.56", "Ga 45 (4 O) 2.31 -8.4 21.8 22.0 22.6 0.16", "Zn 65 (5 O, was 4 O) 2.46 20.5 -14.3 -14.7 -14.9 0.84", "Zn 49 (4 O) 2.47 9.6 -16.1 -16.2 -16.6 0.38", "Zn 57 (3 O, was 4 O) 2.50 30.0 -12.8 -13.1 -13.2 0.91", "Ga 44 (4 O) 2.64 20.3 19.5 19.6 20.2 0.95", "O 79 (Zn4) 2.91 -2.55 -2.39 -2.22 -2.35 0.65", "O 136 (In2Ga2) 2.92 2.84 2.39 -2.27 2.54 1.00", "O 76 (InGaZn2) 3.09 2.82 2.08 1.90 2.14 0.44", "O 124 (InGa2) 3.14 -4.77 -4.22 -4.08 -4.33 0.60", "Ga 39 (5 O) 3.15 -15.5 26.5 26.7 27.3 0.26", "O 116 (InGaZn) 3.17 5.57 5.62 5.27 5.83 0.43", "O 82 (In2Ga) 3.28 4.57 3.78 3.53 3.98 0.85", "O 158 (In2Zn2) 3.40 -2.02 -2.10 -2.02 -2.13 0.61", "In 15 (6 O) 3.50 -212 -220 -219 -231 0.40", "Zn 66 (4 O) 3.51 -24.5 -27.5 -28.0 -28.4 0.77", "O 165 (InGaZn) 3.57 5.72 5.70 5.30 5.91 0.43", "In 26 (5 O) 3.70 -218 -232 -231 -246 0.26", "O 85 (InZn3) 3.72 -2.37 -2.51 -2.51 -2.45 0.55"]}, "run_times": ["r²SCAN ground state, with core levels and field gradients, in VASP, 2 runs (168 to 169 atoms): 399 to 425 s each on 16 vCPUs (AMD EPYC, Intel Xeon).", "LAK ground state, with core levels and field gradients, in VASP (169 atoms): 805 s on 16 vCPUs (AMD EPYC).", "HSE06 ground state, with core levels and field gradients, in VASP (169 atoms): 1,983 s on 16 vCPUs (Intel Xeon)."]}